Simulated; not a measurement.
{"formula": "MnPO4", "space_group": "Pnma", "property": "relaxed structure and formation energy", "method": {"name": "r²SCAN+U (U = 1.7 eV on Mn)", "program": "dft", "known_error": "On oxides and halides with a U in our tests, it missed measured formation enthalpies by 0.03 eV per atom and volumes by 1% on average. Its competing phases and elements may have used any of our builds. Put on one zero, their energies agreed within 0.13 meV per atom in nine of ten, but about one magnetic run in fifty ended in another state."}, "notes": ["A learned potential took the relaxation's first steps, and DFT finished it. No distortion of lower symmetry was looked for, except any that an order of spins or orbitals brings, so the crystal may be unstable against one.", "The hull is built from a list of measured and predicted phases of these elements, in the same method. Most of those were relaxed by a learned potential and then loosely by DFT, which in a few left the potential's cell as it was.", "The energies of the metals with a U, and of O₂, F₂ and Cl₂, each have a shift that is fitted to measured formation enthalpies.", "A label such as O1 counts that element's sites, in the structure's order.", "A crystal with this formula and space group has been made, but this one began from another, predicted structure, and needn't have the same arrangement of atoms.", "The formation energy is relative to Mn's fitted energy, black P (measured enthalpies usually start from red P or else from white P, which lies higher) and O₂'s fitted energy.", "The relaxed crystal is itself among the listed phases, one from the Materials Project.", "In our tests on oxides, the gap in r²SCAN with a U missed measured ones by 0.5 eV on average, and was about as often too wide as too narrow.", "r²SCAN+U can choose the wrong magnetic order, or give one to a crystal that really has none."], "caution": "Some of these results are doubtful; see the notes after them.", "structure": {"cell": {"a": 8.521, "b": 6.548, "c": 4.743}, "sites": [["Mn", "4a", 0, 0, 0], ["P", "4c", 0.1788, 0.25, 0.4611], ["O", "4c", 0.1244, 0.25, 0.767], ["O", "4c", 0.3635, 0.25, 0.4306], ["O", "8d", 0.1244, 0.0552, 0.3129]], "relaxed_in": "r²SCAN+U (U = 1.7 eV on Mn)", "before_relaxation": {"source": "a calculated one from the Materials Project", "space_group": "Pnma", "cell": {"a": 8.501, "b": 6.513, "c": 4.735}, "sites": [["Mn", "4a", 0, 0, 0], ["P", "4c", 0.1789, 0.25, 0.4615], ["O", "4c", 0.1243, 0.25, 0.7671], ["O", "4c", 0.3636, 0.25, 0.4308], ["O", "8d", 0.1243, 0.0549, 0.3128]]}}, "values": {"formation_energy_eV_per_atom": -2.335, "energy_above_hull_meV_per_atom": 5, "band_gap_eV": 1.03, "gap_is_direct": true, "least_direct_gap_eV": 1.03, "density_g_per_cm3": 3.76, "volume_Å3_per_atom": 11.02, "magnetic_order": "ferromagnetic", "kind_of_order_is_decided_in_this_method": true, "net_moment_μB_per_formula_unit": 4.0, "dimensions_of_bonding": 3, "is_polar": false, "nearest_neighbours_Å": {"P–O": 1.52, "Mn–O": 1.86}, "neighbours": {"Mn": "6 O (2 at 1.86, 2 at 2.03 and 2 at 2.24 Å) [MnO₆ octahedron, uneven bonds, angles 76 to 104°]", "P": "4 O (1 at 1.52, 2 at 1.53 and 1 at 1.58 Å)", "O1": "1 P at 1.52 Å and 2 Mn at 2.24 Å", "O2": "1 P at 1.58 Å and 2 Mn at 2.03 Å", "O3": "1 P at 1.53 Å and 1 Mn at 1.86 Å (P–O–Mn 135°)"}, "shortest_distances_of_other_pairs_Å": {"Mn–Mn": 3.27}, "lowest_mixture_of_other_formulas": [{"formula": "Mn7(P2O7)4", "space_group": "C222_1", "share_of_atoms": 0.597, "formation_energy_eV_per_atom": -2.424, "structure_is_from": "the Materials Project"}, {"formula": "MnP2O7", "space_group": "P-1", "share_of_atoms": 0.278, "formation_energy_eV_per_atom": -2.249, "structure_is_from": "the Materials Project"}, {"formula": "MnO2", "space_group": "P4_2/mnm", "share_of_atoms": 0.125, "formation_energy_eV_per_atom": -1.836, "structure_is_from": "the Materials Project"}], "energy_above_that_mixture_meV_per_atom": -33}, "measured": ["Measured: density 3.4 g/cm³ (purpurite)."], "notes_on_the_results": {"notes": ["In a separate calculation of its elastic constants at 0 K, a strain lowered the structure's energy, so it came out mechanically unstable. These values are for it undistorted.", "Through its 6 O, Mn shares edges with 2 Mn, and corners with 6 P. Through its 4 O, P shares corners with 6 Mn.", "The crystal lies 5 meV per atom above another structure of this formula, one built by analogy with a form of MnAsO₄, in space group P2_1/c. That structure has a formation energy of −2.340 eV per atom and 11.3 Å³ per atom, and is listed with 24 atoms in its primitive cell. On its own mesh of k-points, that structure's gap is 1.2 eV in r²SCAN+U (a full calculation may find another magnetic order, and a gap that differs by about 1 eV).", "Occupations of the d shells' natural orbitals, out of 1 for each spin, with U = 1.7 eV on Mn: Mn, majority 1.00, 0.99 × 3, 0.43 and minority 0.23, 0.12, 0.09, 0.07, 0.03.", "The electrons with a U may settle in several states, and this is the lowest that a search found in this cell.", "The band gap is direct, at a point near k = (0, 0, 0.33). Both edges of the gap belong to the majority spin. Here k is in the reciprocal axes of the conventional cell."]}, "run_times": {"relaxation_and_ground_state": ["The learned potential PET-OMat, first guess at the structure, which DFT may not use (24 atoms): 9 s on 4 vCPUs (AMD EPYC).", "r²SCAN+U single point, 22 runs (spin-polarised): from 8 s (24 atoms, 24 k-points, light settings) to 2.2 min (24 atoms, 160 k-points) on 4 vCPUs, summing to 13 min.", "r²SCAN+U single point (48 atoms, 80 k-points, spin-polarised): 4 s on one H100 GPU.", "r²SCAN+U single point (24 atoms, 160 k-points, spin-polarised): 90 s on 16 vCPUs (Intel Xeon).", "r²SCAN+U search for the lowest filling of the orbitals, 2 runs (24 atoms, 12 k-points, spin-polarised, light settings): 8 to 19 s each on 4 vCPUs.", "r²SCAN+U relaxation (24 atoms, 72 k-points, spin-polarised, 6 steps): 18 s on 16 vCPUs (Intel Xeon).", "r²SCAN+U single point with band energies, 2 runs (24 atoms, 160 k-points, spin-polarised): 52 s (bands at 74 k-points) and 95 s (bands at 15 k-points) on 4 vCPUs.", "r²SCAN+U single point with band energies (24 atoms, 160 k-points, bands at 7 k-points, spin-polarised): 20 s on 16 vCPUs (AMD EPYC).", "Together these used 97 vCPU-minutes and 4 s of an H100."]}}